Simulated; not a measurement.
{"formula": "PtAuZn4", "space_group": "C2/m", "property": "relaxed structure and formation energy", "method": {"name": "r²SCAN", "program": "dft", "known_error": "On alloys and other crystals with few anions or none in our tests, it missed measured formation enthalpies by 0.05 eV per atom and volumes by 1.5% on average. Its competing phases and elements may have used any of our builds. Put on one zero, their energies agreed within 0.13 meV per atom in nine of ten, but about one magnetic run in fifty ended in another state."}, "notes": ["The values with spin–orbit coupling rest on a further run, with no atom moved. All the others leave it out.", "The hull is built from a list of measured and predicted phases of these elements, in the same method. Most of those were relaxed by a learned potential and then loosely by DFT, which in a few left the potential's cell as it was.", "In our tests the cohesive energies of 22 transition metals missed by 0.4 eV per atom on average, and a compound carries its elements' errors in proportion.", "The states at the Fermi level are averaged over about 0.1 eV.", "The formation energy is relative to fcc Pt, fcc Au and hcp Zn.", "Our list of phases has no other structure of this formula, so none was compared."], "values": {"formation_energy_eV_per_atom": -0.288, "energy_above_hull_meV_per_atom": 83, "cohesive_energy_eV_per_atom": 2.79, "band_gap_eV": 0.0, "states_at_fermi_level_per_eV_per_atom": 0.31, "unenhanced_sommerfeld_coefficient_mJ_per_K2_per_mol_of_atoms": 0.72, "density_g_per_cm3": 10.4, "volume_Å3_per_atom": 17.4, "magnetic_order": "none", "formation_energy_with_spin_orbit_eV_per_atom": -0.281, "band_gap_with_spin_orbit_eV": 0.0, "states_at_fermi_level_with_spin_orbit_per_eV_per_atom": 0.3, "dimensions_of_bonding": 3, "is_polar": false, "nearest_neighbours_Å": {"Pt–Zn": 2.55, "Au–Zn": 2.63}, "neighbours": {"Pt": "8 Zn (4 at 2.55 and 4 at 2.56 Å) [distorted cube]", "Au": "8 Zn at 2.63 Å [distorted cube]", "Zn": "2 Pt at 2.55 and 2.56 Å, 2 Au at 2.63 Å and 5 Zn at 2.81 to 3.07 Å"}, "shortest_distances_of_other_pairs_Å": {"Pt–Au": 3.77}, "lowest_mixture_of_other_formulas": [{"formula": "PtZn3", "space_group": "I4/mmm", "share_of_atoms": 0.667, "formation_energy_eV_per_atom": -0.441, "structure_is_from": "the Materials Project"}, {"formula": "AuZn", "space_group": "P2_13", "share_of_atoms": 0.333, "formation_energy_eV_per_atom": -0.232, "structure_is_by_analogy": true}], "energy_above_that_mixture_meV_per_atom": 83}, "structure": {"cell": {"a": 5.657, "b": 6.372, "c": 5.85, "beta": 98.16}, "sites": [["Pt", "2a", 0, 0, 0], ["Au", "2d", 0, 0.5, 0.5], ["Zn", "8j", 0.2486, 0.2793, 0.2392]], "relaxed_in": "r²SCAN", "before_relaxation": {"source": "a calculated one from the Alexandria database", "space_group": "C2/m", "cell": {"a": 5.77, "b": 6.639, "c": 5.685, "beta": 102.56}, "sites": [["Pt", "2a", 0, 0, 0], ["Au", "2d", 0, 0.5, 0.5], ["Zn", "8j", 0.2484, 0.2908, 0.2397]]}}, "notes_on_the_results": {"notes": ["DFT reaches this structure both by itself and after a learned potential has taken the relaxation's first steps. No distortion of lower symmetry was looked for, except any that an order of spins or orbitals brings, so the crystal may be unstable against one.", "The AuZn in the mixture lies 10 meV per atom below a measured form, which is in space group Pm-3m (COD 1510322).", "No lower state came from starting with parallel spins."]}, "run_times": {"relaxation_and_ground_state": ["The learned potential PET-MAD, first guess at the structure, which DFT may not use (6 atoms): 19 s on 4 vCPUs (AMD EPYC).", "r²SCAN single point, 10 runs (6 atoms): from 9 s (96 k-points, spin-polarised) to 35 s (896 k-points) on 4 vCPUs (Intel Xeon), summing to 3.5 min.", "r²SCAN relaxation, 8 runs (6 atoms): from 12 s (360 k-points, 9 steps) to 30 s (384 k-points, 11 steps) on 16 vCPUs (Intel Xeon), summing to 2.9 min.", "r²SCAN relaxation, 2 runs (6 atoms): 23 s (150 k-points, 6 steps) and 34 s (128 k-points, 8 steps) on 4 vCPUs (Intel Xeon).", "r²SCAN single point with band energies (6 atoms, 432 k-points, bands at 573 k-points): 15 s on 16 vCPUs (Intel Xeon).", "r²SCAN single point with density of states (6 atoms, 196 k-points, 1,568-point k-mesh for the density of states): 12 s on 16 vCPUs (Intel Xeon).", "r²SCAN+SOC single point with density of states (6 atoms, 196 k-points, 1,568-point k-mesh for the density of states): 25 s on 16 vCPUs (Intel Xeon).", "Together these used 79 vCPU-minutes."]}}